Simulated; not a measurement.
{"formula": "MnCu4Au", "space_group": "Pmmm", "property": "magnetic ground state among collinear orders", "method": {"name": "r²SCAN", "program": "dft", "known_error": "On metals of V to Ni other than oxides and halides in our tests, it told rightly whether a magnet has a net moment or is an antiferromagnet in 82 of 96, made strong magnets' net moments 14% too large on average, and gave moments to 13 of 22 that have no magnetic order. Its competing phases and elements may have used any of our builds. Put on one zero, their energies agreed within 0.13 meV per atom in nine of ten, but about one magnetic run in fifty ended in another state."}, "notes": ["The moments are spins alone, and a site's is that within a sphere whose radius is about 0.4 of its atom's shortest bond.", "A label such as Cu1 counts that element's sites, in the structure's order.", "The values with spin–orbit coupling rest on a further run, with no atom moved and the spins started along c. All the others leave it out.", "Plain r²SCAN's moments in the antiferromagnetic metals that we tested were about right where the measured ones are large, but 1 to 2 μB too high where those are about 2 μB or less. Plain r²SCAN also gives moments, small or large, to many metals that have no magnetic order."], "caution": "Some of these results are doubtful; see the notes after them.", "values": {"magnetic_order": "antiferromagnetic", "kind_of_order_is_decided_in_this_method": true, "net_moment_μB_per_formula_unit": 0.0, "site_moments_μB": {"Mn": [3.9, -3.9], "Cu1": [0.04, -0.04], "Cu2": [0.09, -0.09, 0.0]}, "with_spin_orbit": {"sizes_of_spin_moments_μB": {"Mn": 3.89}}, "without_it_on_the_same_k_points": {"sizes_of_spin_moments_μB": {"Mn": 3.89}}, "list_of_orders": [{"order": "spins opposed in none of the Mn–Mn pairs at 2.78 Å, none at 3.47 Å and all at 8.17 Å", "energy_meV_per_magnetic_atom": -16.5}, {"order": "the ground state's order (spins opposed in half of the Mn–Mn pairs at 2.78 Å, none at 3.47 Å and all at 8.17 Å)", "energy_meV_per_magnetic_atom": -7.5}, {"order": "parallel spins", "energy_meV_per_magnetic_atom": 0}, {"order": "spins opposed in all of the Mn–Mn pairs at 2.78 Å, none at 3.47 Å and none at 8.17 Å", "energy_meV_per_magnetic_atom": 19.7}]}, "structure": {"cell": {"a": 2.752, "b": 3.471, "c": 8.236}, "sites": [["Mn", "1a", 0, 0, 0], ["Cu", "2q", 0, 0, 0.316], ["Cu", "2t", 0.5, 0.5, 0.1654], ["Au", "1h", 0.5, 0.5, 0.5]], "relaxed_in": "r²SCAN", "starting_structure": "a calculated one from the Alexandria database"}, "ground_state": {"method": "r²SCAN", "program": "dft", "energy_above_hull_meV_per_atom": 95}, "notes_on_the_results": {"notes": ["By their coarse meshes of k-points, the list's energies can be several meV off.", "Spins are opposed in half of the Mn–Mn pairs at 2.75 Å and in none at 3.47 Å. The spins form (102) layers 2.3 Å apart, two up and two down.", "This is the lowest state found from ten collinear starts. The list's distances and energies, per Mn, are from rougher runs with fewer k-points, on the structure relaxed from parallel spins. With the two compared states relaxed and with the full k-points, this state lies 21 meV per Mn below parallel spins. The order that is lowest in the list ends 2.3 meV per Mn above this one. The list leaves out further states, from +25 up.", "In its magnetic order, a distortion shifts atoms by up to 0.03 Å, which is averaged out in the structure that is given."]}}